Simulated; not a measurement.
{"formula": "Ba2Zr2O5", "space_group": "Imma", "property": "orbital make-up of the electronic states", "method": {"name": "r²SCAN, with Löwdin's projections of the states", "program": "our DFT code", "known_error": "In our tests on 61 crystals, our DFT code and VASP agreed within 0.05 eV on a centre and 1 point on a share nine times in ten, but another choice of orbitals often changes a share by 10 to 60% of itself, and typically moves a centre by 0.1 eV, or by 0.3 for an early metal's d and 0.7 for a metal's p."}, "notes": ["Our DFT code projects the states on free atoms' orbitals, made orthogonal by Löwdin's method, and our own script averages over energy, so counts and shares are approximate.", "A shell's centre is the mean energy of the middle 80% of its filled states, over all its element's atoms, and its marks are the means around their 10% and 90% points. Its count includes its share of the bonds, so a formally empty shell has one too.", "What a shell has below the lowest energy that is counted, as in the 2s bands of N, O and F, is left out, so its count can be short.", "Energies are from the Fermi level, and states are counted down to −12 eV, or −17 for Ba 5p. A shell may have gaps between its marks, so its centre is a mean and needn't be a level. Weight in a distant band can pull a mark far out, and the centre too.", "Densities of states are of both spins, and are converged to about 5%, except beside narrow peaks and in dips. Those at the Fermi level are averaged over about 0.1 eV, so beside a steep edge they take in its tail.", "The rest of the states lies in shells that aren't named, such as most elements' outer s, or in no orbital, as between the atoms. Most metals' empty p shells aren't projected on, so their neighbours' counts and shares take in part of that weight.", "The empty d shell of Ba is projected on for the shares, and not for the counts.", "The d shell of Ba is wide enough to take in part of the neighbours' states, so its weight at the Fermi level can be too high.", "These states are calculated without spin–orbit coupling, which would split Ba 5p."], "caution": "The crystal's structure or ground state is in some doubt; see the notes after the results.", "structure": {"cell": {"a": 5.988, "b": 16.837, "c": 5.939}, "sites": [["Ba", "8h", 0, 0.1221, 0.5003], ["Zr", "4a", 0, 0, 0], ["Zr", "4e", 0, 0.25, 0.0104], ["O", "4c", 0.25, 0.25, 0.25], ["O", "8g", 0.25, 0, 0.25], ["O", "8h", 0, 0.126, 0.9953]], "relaxed_in": "r²SCAN", "starting_structure": "a calculated one from the Open Quantum Materials Database"}, "values": {"filled_shells": {"Ba 5p": {"electrons_per_atom": 5.9, "centre_eV": -14.13, "lower_mark_eV": -14.4, "upper_mark_eV": -13.4}, "Zr 4d": {"electrons_per_atom": 2.0, "centre_eV": -5.5, "lower_mark_eV": -7.2, "upper_mark_eV": -0.4}, "O 2p": {"electrons_per_atom": 5.0, "centre_eV": -5.48, "lower_mark_eV": -6.8, "upper_mark_eV": -4.3}}, "states_at_the_fermi_level_per_eV_per_atom": 0.045, "mean_states_per_eV_per_atom_in_ranges_from_the_fermi_level": {"−1.5 to 0 eV": 0.15, "−0.3 to 0 eV": 0.22, "0 to 0.3 eV": 0.12, "0 to 1.5 eV": 0.33}, "shares_at_the_fermi_level_percent": {"Zr 4d": 67, "Ba 5d": 23, "O 2p": 4, "the rest": 7}, "states_at_the_fermi_level_per_eV_per_atom_of_its_element": {"Ba 5d": 0.047, "Zr 4d": 0.14, "O 2p": 0.003}}, "ground_state": {"method": "r²SCAN", "program": "our DFT code", "energy_above_hull_meV_per_atom": 102, "magnetic_order": "none"}, "notes_on_the_results": {"notes": ["Within 1.5 eV of the Fermi level the density of states, per eV and atom and averaged over about 0.1 eV, is highest (0.67) at the upper end of that range. Unaveraged, it is under 0.002, as in a gap or a very light band, from about −3.78 to −1.18 eV.", "The remaining notes are on the crystal's structure and ground state.", "The ground state's bands, in r²SCAN, touch or overlap only slightly, and that functional can close a real gap."]}, "run_times": {"this_property": ["Our DFT code, r²SCAN single point with density of states, 2 runs (18 atoms, 7×7×7 k-mesh, 12×12×12 k-mesh for the density of states): 60 to 68 s each on 16 vCPUs (AMD EPYC).", "Of these, the runs added for the analysis of the shells (methods run: r²SCAN) used 18 vCPU-minutes.", "Of these, the runs added for the analysis of the Fermi level (methods run: r²SCAN) used 16 vCPU-minutes.", "A calculation may also rest on runs that weren't added for it."]}}